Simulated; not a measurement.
{"material": "amorphous SiO₂/largely crystalline HfO₂ with an oxide layer of 75% Y and 25% P", "family": "dipole layers between amorphous silica and largely crystalline hafnia", "design": {"dopant": "P", "codopant": "Y", "share": 75}, "added_cations_1e14_per_cm2": {"P": 1.81, "Y": 5.44}, "method": "Learned potentials made this structure. NEP89 quenched the two films, and PET-MAD relaxed them, and then, with every mass set to 25 u, melted the middle of the stack at 5000 K, held it at 3200 K for 4.5 ps, cooled it to 1400 K in 9 ps and then to 100 K, and relaxed it. r²SCAN at 500 eV (PAW, Γ point, dipole correction) then relaxed it for up to 12 steps, towards 0.12 eV/Å. Atoms tagged 0 stayed where the potentials put them, and those tagged 2 moved as one body. The undoped stacks' and crystalline oxides' values were calculated beforehand in the DFT code, with the same PAW files. A threshold shift is the vacuum step of a blank, which is the same stack with a layer of HfO₂, less this stack's. In trials with P alone, no chain of bonds joined the silica to the hafnia in 3 of 16 cells. The shift of such a cell is that of two separate faces with the oxide between them, and not of a bonded gate stack.", "check_against_measurements": "This method missed its check: for six elements, differences between mean shifts were 0.32 V off, where 0.25 was allowed and predicting no change gives 0.44. That supports a large change's direction, and not its size. The other quantities are unchecked. No measured shift was compared for P. Measured with Y alone, in other stacks: −0.14 V for 0.1 nm of its oxide, and −0.22 V for 0.7 nm (Zheng et al., IEEE Transactions on Electron Devices, 2022).", "limits": "There is no silicon channel, gate metal or fixed charge, and the layer was put at the interface by hand. The potentials have no explicit long-range electrostatics. PET-MAD's energies favour large dipoles more than r²SCAN's do, so it probably exaggerates differences between layers. The slab's free faces can set its gap. The melt's height is fixed by an assumed volume for each oxide, which the added thickness mostly repeats.", "note": "This is one small glass. Its step scatters from glass to glass by 0.6 to 1.2 V, depending on the layer, so only the mean of many is a prediction. A state's shares are as the DFT code divides it among the atoms, and another division would give other shares.", "zero_of_the_shifts": "The blank only adds HfO₂ to HfO₂, which should shift nothing, yet its vacuum step lies 0.26 ± 0.05 V from that of the stack with no layer, for an unknown cause. So the zero of these shifts is unsure by about that much, and those from the blank were mostly more negative than the measured ones.", "threshold_shift_of_all_cells_V": {"mean": -0.339, "standard_error": 0.076, "cells": 128, "mean_from_the_stack_with_no_layer": -0.074}, "r2SCAN": {"vacuum_step_hafnia_less_silica_eV": -0.635, "slab_gap_eV": 3.921, "highest_filled_state_shares": {"Si": 0.0, "O": 0.94, "Hf": 0.04, "P": 0.0, "Y": 0.01}, "lowest_empty_state_shares": {"Si": 0.0, "O": 0.39, "Hf": 0.61, "P": 0.0, "Y": 0.0}, "threshold_shift_V": -0.631, "largest_force_left_eV_per_angstrom": 0.763, "dopants": {"P": {"effective_coordination_number": 3.95, "oxygen_bond_angstrom": 1.536, "share_of_its_oxygens_on_Si": 0.25, "share_of_its_oxygens_on_Hf": 0.5}, "Y": {"effective_coordination_number": 5.49, "oxygen_bond_angstrom": 2.287, "share_of_its_oxygens_on_Si": 0.36, "share_of_its_oxygens_on_Hf": 0.64}}, "Si_O_Si_bridges": 42, "oxygens_on_one_Si": 12, "O_O_bonds": 0}, "structure_from_the_learned_potentials": {"cell_angstrom": [10.5, 10.5, 29.0], "elements": "Si O Si O O O O O O Si O O Si O O O Si O O O Si O O O Si O O O O O Si O Si Si Si Si Si Si O O O O O Si Si O O O Si O O Si O Si Si O O Si O Si O O O O Si O O O O O Si O O O O Hf O O O O Hf O O Hf O Hf Hf O O O O O Hf O Hf O Hf O Hf Hf Hf O Hf O Hf O Hf O Hf O O Hf O O Hf O Hf O O O O O O Hf Hf Hf Hf O O O O Hf O O O O O O O O O Hf O O P O O Y P O Y Y Y O O Y O O O O Y O O O O O", "tags": "1101011001111011100000001111101011110001110010010010100110011011100100011222211212221212111121121112121222112221121122111211122112222222111122121111111111111111111111", "positions_angstrom": [[8.547, 0.911, 11.395], [7.318, 0.051, 12.052], [9.562, 9.841, 6.346], [0.306, 5.976, 9.619], [8.583, 8.67, 5.738], [9.953, 0.098, 11.449], [1.161, 1.962, 11.928], [3.155, 3.699, 7.901], [9.185, 4.072, 5.641], [3.353, 5.326, 11.392], [1.95, 0.072, 10.146], [0.23, 7.473, 11.818], [7.509, 7.478, 9.528], [2.905, 9.26, 7.634], [3.713, 8.59, 9.927], [6.846, 3.406, 10.196], [2.4, 9.244, 9.246], [1.441, 1.63, 7.336], [7.373, 2.01, 5.82], [2.531, 6.176, 7.351], [7.741, 3.559, 6.272], [5.068, 5.57, 7.63], [2.299, 7.861, 5.41], [6.284, 1.317, 8.092], [1.112, 0.409, 11.549], [1.276, 3.31, 9.619], [8.981, 8.002, 9.965], [4.052, 4.125, 12.25], [5.302, 1.756, 12.504], [8.574, 0.166, 7.363], [4.727, 8.156, 11.092], [7.752, 3.458, 7.928], [8.82, 7.736, 15.846], [7.229, 2.339, 9.021], [4.388, 2.886, 13.323], [5.844, 0.202, 12.748], [7.122, 0.737, 6.836], [2.515, 6.272, 5.733], [0.587, 4.054, 7.356], [1.672, 9.981, 12.809], [3.077, 2.019, 13.823], [3.597, 5.394, 9.788], [2.121, 0.061, 5.432], [1.067, 1.28, 5.768], [7.955, 4.549, 10.59], [4.037, 5.784, 5.256], [10.129, 0.573, 5.433], [1.082, 8.34, 9.4], [3.575, 5.255, 8.185], [0.416, 9.106, 6.858], [8.565, 2.249, 12.364], [7.108, 8.424, 6.437], [9.524, 4.082, 10.578], [5.492, 5.781, 6.07], [1.964, 9.177, 6.307], [6.217, 7.896, 10.456], [4.024, 6.811, 11.827], [1.657, 3.068, 8.073], [7.347, 8.009, 7.996], [0.582, 4.574, 10.375], [7.609, 5.861, 9.746], [6.373, 9.893, 6.277], [10.484, 1.437, 14.628], [9.907, 4.027, 13.477], [0.013, 7.467, 10.233], [0.985, 2.749, 5.058], [1.237, 5.369, 5.185], [8.218, 1.34, 9.866], [6.233, 7.219, 5.804], [6.572, 4.59, 5.744], [0.334, 4.105, 5.756], [7.774, 4.683, 12.236], [8.296, 1.145, 17.731], [2.349, 8.187, 22.121], [0.586, 3.254, 23.936], [4.098, 7.074, 22.408], [5.844, 5.667, 21.922], [10.295, 9.696, 19.562], [4.031, 1.879, 20.375], [7.602, 0.447, 23.873], [3.13, 7.421, 16.604], [4.094, 3.258, 23.934], [0.593, 0.445, 23.879], [4.092, 1.823, 22.41], [7.596, 3.441, 14.345], [0.598, 7.071, 22.414], [7.254, 2.922, 18.243], [7.59, 3.257, 23.932], [7.24, 4.364, 19.79], [4.573, 8.841, 16.57], [8.204, 4.087, 16.79], [2.379, 8.021, 18.487], [9.341, 4.406, 23.509], [5.622, 10.433, 14.311], [5.443, 5.361, 19.578], [2.337, 0.41, 21.924], [5.647, 0.437, 19.761], [2.067, 5.698, 17.456], [9.403, 7.91, 19.297], [2.34, 4.406, 23.509], [2.353, 2.836, 19.865], [5.842, 2.938, 22.114], [9.283, 4.833, 19.964], [4.091, 5.698, 23.876], [0.588, 1.82, 22.407], [4.105, 8.506, 23.936], [6.313, 8.349, 17.381], [3.583, 4.423, 19.35], [5.843, 4.408, 23.503], [7.598, 8.506, 23.934], [5.849, 8.19, 22.113], [2.274, 9.329, 20.008], [0.663, 1.784, 20.333], [9.341, 5.666, 21.928], [2.201, 6.055, 19.513], [2.1, 2.602, 17.786], [9.351, 9.659, 23.505], [9.352, 8.188, 22.121], [0.951, 4.467, 19.955], [4.128, 9.594, 20.12], [9.763, 6.043, 18.449], [0.603, 8.503, 23.942], [5.794, 6.773, 18.28], [1.077, 2.737, 13.789], [9.426, 1.05, 19.493], [7.594, 1.822, 22.403], [5.851, 9.656, 23.504], [8.001, 6.967, 20.269], [2.362, 0.428, 18.745], [5.846, 0.414, 21.922], [7.589, 5.699, 23.881], [7.598, 7.074, 22.408], [4.095, 0.447, 23.878], [2.339, 2.934, 22.124], [9.347, 0.413, 21.918], [2.335, 5.662, 21.926], [5.638, 4.215, 17.642], [6.728, 9.474, 18.905], [3.99, 6.717, 20.314], [2.519, 0.667, 16.228], [0.592, 5.695, 23.886], [2.35, 9.656, 23.51], [7.545, 1.508, 20.242], [9.34, 2.941, 22.116], [8.476, 3.592, 13.153], [2.26, 8.286, 15.047], [7.28, 7.191, 15.749], [6.47, 4.967, 15.71], [1.811, 1.082, 17.481], [0.682, 7.295, 20.32], [9.192, 0.502, 15.938], [10.362, 4.798, 16.64], [3.458, 4.066, 16.512], [4.9, 3.583, 14.708], [1.514, 3.957, 15.362], [3.44, 10.186, 14.515], [4.873, 9.464, 12.107], [9.967, 6.655, 15.503], [9.211, 9.014, 14.886], [5.689, 1.636, 18.235], [0.512, 8.279, 13.694], [1.717, 4.976, 11.562], [8.719, 8.427, 17.356], [0.3, 0.878, 17.444], [9.341, 3.112, 18.989], [4.303, 6.0, 15.924]]}, "structure_after_r2SCAN": {"cell_angstrom": [10.5, 10.5, 29.0], "elements": "Si O Si O O O O O O Si O O Si O O O Si O O O Si O O O Si O O O O O Si O Si Si Si Si Si Si O O O O O Si Si O O O Si O O Si O Si Si O O Si O Si O O O O Si O O O O O Si O O O O Hf O O O O Hf O O Hf O Hf Hf O O O O O Hf O Hf O Hf O Hf Hf Hf O Hf O Hf O Hf O Hf O O Hf O O Hf O Hf O O O O O O Hf Hf Hf Hf O O O O Hf O O O O O O O O O Hf O O P O O Y P O Y Y Y O O Y O O O O Y O O O O O", "tags": "1101011001111011100000001111101011110001110010010010100110011011100100011222211212221212111121121112121222112221121122111211122112222222111122121111111111111111111111", "positions_angstrom": [[8.697, 0.799, 11.166], [7.467, 0.011, 11.894], [9.562, 9.841, 6.346], [0.368, 6.078, 9.578], [8.583, 8.67, 5.738], [10.129, 0.022, 11.222], [1.183, 2.079, 11.74], [3.155, 3.699, 7.901], [9.185, 4.072, 5.641], [3.393, 5.357, 11.35], [2.059, 0.284, 9.867], [0.19, 7.58, 11.816], [7.517, 7.486, 9.545], [2.905, 9.26, 7.634], [3.742, 8.718, 10.006], [6.95, 3.353, 10.227], [2.459, 9.316, 9.225], [1.441, 1.63, 7.336], [7.373, 2.01, 5.82], [2.531, 6.176, 7.351], [7.741, 3.559, 6.272], [5.068, 5.57, 7.63], [2.299, 7.861, 5.41], [6.284, 1.317, 8.092], [1.265, 0.54, 11.28], [1.237, 3.406, 9.592], [9.001, 8.025, 9.889], [4.111, 4.068, 12.028], [5.371, 1.666, 12.338], [8.574, 0.166, 7.363], [4.773, 8.189, 11.121], [7.752, 3.458, 7.928], [8.496, 7.766, 15.322], [7.266, 2.329, 9.001], [4.435, 2.835, 13.089], [6.042, 0.19, 12.697], [7.122, 0.737, 6.836], [2.515, 6.272, 5.733], [0.587, 4.054, 7.356], [1.95, 10.129, 12.451], [3.159, 1.926, 13.577], [3.62, 5.482, 9.753], [2.121, 0.061, 5.432], [1.067, 1.28, 5.768], [7.966, 4.541, 10.745], [4.037, 5.784, 5.256], [10.129, 0.573, 5.433], [1.122, 8.469, 9.466], [3.575, 5.255, 8.185], [0.416, 9.106, 6.858], [8.84, 2.196, 11.973], [7.108, 8.424, 6.437], [9.57, 4.299, 10.719], [5.492, 5.781, 6.07], [1.964, 9.177, 6.307], [6.246, 8.013, 10.434], [4.123, 6.811, 11.809], [1.657, 3.068, 8.073], [7.347, 8.009, 7.996], [0.627, 4.696, 10.383], [7.538, 5.889, 9.979], [6.373, 9.893, 6.277], [10.321, 0.719, 14.042], [9.787, 3.624, 13.727], [0.041, 7.544, 10.233], [0.985, 2.749, 5.058], [1.237, 5.369, 5.185], [8.32, 1.278, 9.675], [6.233, 7.219, 5.804], [6.572, 4.59, 5.744], [0.334, 4.105, 5.756], [7.726, 4.393, 12.425], [7.936, 1.15, 17.171], [2.049, 8.199, 21.552], [0.286, 3.265, 23.367], [3.798, 7.085, 21.838], [5.543, 5.678, 21.353], [9.967, 9.683, 18.973], [3.724, 1.895, 19.807], [7.302, 0.458, 23.304], [2.818, 7.453, 16.139], [3.794, 3.269, 23.365], [0.292, 0.456, 23.31], [3.791, 1.834, 21.84], [7.582, 2.423, 14.095], [0.298, 7.082, 21.845], [6.975, 2.973, 17.657], [7.289, 3.268, 23.363], [6.988, 4.384, 19.24], [4.27, 8.931, 16.054], [7.872, 4.168, 16.15], [2.112, 8.034, 18.001], [9.04, 4.418, 22.94], [6.042, 10.526, 14.299], [5.212, 5.427, 19.02], [2.036, 0.422, 21.355], [5.352, 0.521, 19.193], [1.751, 5.739, 16.928], [9.086, 7.88, 18.763], [2.039, 4.417, 22.94], [2.038, 2.862, 19.333], [5.541, 2.95, 21.545], [9.044, 4.776, 19.407], [3.79, 5.709, 23.306], [0.287, 1.832, 21.838], [3.804, 8.517, 23.367], [6.054, 8.454, 16.837], [3.292, 4.441, 18.743], [5.542, 4.419, 22.934], [7.297, 8.518, 23.365], [5.548, 8.202, 21.543], [1.993, 9.384, 19.474], [0.348, 1.784, 19.765], [9.04, 5.678, 21.359], [1.91, 6.066, 18.987], [1.698, 2.633, 17.32], [9.05, 9.67, 22.936], [9.051, 8.2, 21.552], [0.671, 4.464, 19.446], [3.833, 9.66, 19.549], [9.455, 6.006, 17.907], [0.302, 8.514, 23.372], [5.491, 6.846, 17.661], [1.064, 2.249, 13.765], [9.13, 1.037, 18.874], [7.293, 1.834, 21.834], [5.55, 9.667, 22.935], [7.619, 7.026, 19.712], [2.004, 0.414, 18.146], [5.545, 0.425, 21.353], [7.288, 5.71, 23.312], [7.297, 7.085, 21.839], [3.794, 0.458, 23.308], [2.039, 2.946, 21.555], [9.046, 0.424, 21.348], [2.034, 5.674, 21.357], [5.369, 4.32, 17.204], [6.425, 9.544, 18.371], [3.714, 6.725, 19.748], [2.12, 0.826, 15.648], [0.292, 5.707, 23.317], [2.049, 9.667, 22.94], [7.252, 1.549, 19.659], [9.04, 2.952, 21.547], [8.461, 3.164, 13.123], [2.013, 8.465, 14.672], [6.941, 7.292, 15.153], [6.112, 5.195, 15.328], [1.395, 1.132, 16.944], [0.357, 7.262, 19.764], [8.424, 0.624, 15.178], [10.065, 4.82, 15.995], [3.237, 4.089, 16.222], [4.928, 3.553, 14.445], [1.376, 3.738, 15.03], [3.54, 10.166, 14.284], [4.981, 9.421, 12.24], [9.688, 6.746, 15.031], [8.762, 9.081, 14.415], [5.36, 1.724, 17.652], [0.276, 8.943, 13.414], [1.771, 5.091, 11.524], [8.342, 8.372, 16.865], [-0.104, 0.942, 16.858], [9.065, 3.114, 18.355], [3.961, 6.027, 15.417]]}, "run_times": ["melt and quench of 2 cells with the learned potential PET-MAD, 64 runs (166 atoms): 2,109 to 5,119 s each on 4 vCPUs (AMD EPYC, Intel Xeon).", "r²SCAN relaxation, 128 runs (166 atoms): 110 to 1,414 s each on 16 vCPUs (AMD EPYC, Intel Xeon).", "HSE06 single point, 4 runs (166 atoms): 738 to 1,141 s each on 16 vCPUs (Intel Xeon)."]}